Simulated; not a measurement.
{"formula": "NiScF6", "space_group": "R-3", "property": "magnetic ordering temperature, exchange couplings and magnons", "method": {"name": "r²SCAN+U (U = 2.4 eV on Ni) fit to collinear orders' energies, with a classical Monte Carlo", "program": "The DFT code and UppASD 6.0.2", "known_error": "On oxides and fluorides with a U it was mostly too low, and came within a quarter of the measured ordering temperature for 7 of 9 in our first test but only 1 of 11 in a second, where it gave 0.1 to 2 times the measured one, and it was far too high for a ferromagnetic iodide."}, "notes": ["The couplings are from the energies of collinear orders, with the relaxed crystal held. 18 runs were made, in cells of up to 32 atoms. The k-meshes have 24 to 60 points.", "The magnons are from linear spin-wave theory without anisotropy.", "The Curie–Weiss temperature is much rougher than an ordering temperature, and can have the wrong sign where couplings compete.", "A coupling's neighbours are the number of such pairs that an atom of its first site has, on average.", "With the same couplings, quantum spins S would have mean-field and Curie–Weiss temperatures (S + 1)/S times as large as these classical ones.", "With a U the couplings and magnons may still be too strong. Classical spins order too low, which can hide that in the temperature.", "The remaining notes are on the crystal's structure and ground state.", "In our tests on five chlorides and bromides, the gap in r²SCAN with a U was up to 1.5 eV too narrow. We have tested no fluoride, whose gap may be several eV too narrow.", "r²SCAN+U can choose the wrong magnetic order, or give one to a crystal that really has none."], "structure": {"cell": {"a": 5.159, "c": 13.523}, "sites": [["Ni", "3a", 0, 0, 0], ["Sc", "3b", 0, 0, 0.5], ["F", "18f", 0.06, 0.3454, 0.5861]], "relaxed_in": "r²SCAN+U (U = 2.4 eV on Ni)", "starting_structure": "a calculated one from the Open Quantum Materials Database"}, "values": {"neel_temperature_K": 9.7, "mean_field_temperature_K": 12, "curie_weiss_temperature_K": -10, "model_keeps_the_order": true, "magnon_bandwidth_meV": 2.1, "fastest_magnon_speed_km_per_s": 1.3, "mean_spins_with_what_they_induce_μB": {"Ni": 3.0}, "chief_couplings": [{"pair": "Ni–Ni", "distance_Å": 5.16, "neighbours": 6, "spins": "parallel", "J_meV": 0.03}, {"pair": "Ni–Ni", "distance_Å": 5.4, "neighbours": 6, "spins": "opposed", "J_meV": -0.09}, {"pair": "Ni–Ni", "distance_Å": 7.47, "neighbours": 6, "spins": "opposed", "J_meV": -0.38}, {"pair": "Ni–Ni", "distance_Å": 8.94, "neighbours": 6, "spins": "parallel", "J_meV": 0.0}]}, "ground_state": {"method": "r²SCAN+U", "program": "dft", "energy_above_hull_meV_per_atom": 31, "magnetic_order": "antiferromagnetic"}, "notes_on_the_results": {"notes": ["They are fitted to E = −Σ J e·e over pairs of unit vectors, so a positive J favours parallel spins. There are 6 couplings, out to 9.1 Å, which take in those of longer bonds. Of the couplings, 2 are too small to tell from none, and taken as none. The fit misses the energies by 0.00 meV per spin, where those energies span 2.8 meV per spin.", "All of one atom's couplings add up to: Ni +2.99 meV. In such a sum each counts as positive where it favours this order. In the model, parallel spins lie 2.8 meV per spin above this order, with the structure held.", "In the model this order is stable against every small turn, so no spiral, canting or other order lies lower."]}, "run_times": {"this_property": ["r²SCAN+U single point, 2 runs (16 atoms, 49 k-points, spin-polarised): 11 to 12 s each on 4 vCPUs (AMD EPYC).", "r²SCAN+U single point, 16 runs (spin-polarised): from 9 s (16 atoms, 54 k-points) to 20 s (32 atoms, 30 k-points) on 16 vCPUs (AMD EPYC), summing to 4.1 min.", "UppASD, classical Heisenberg Monte Carlo temperature scan with the model's ground state and spin waves (2 spins and 24 couplings per cell, supercells of some thousands of spins): 18 s on 16 vCPUs (Intel Xeon).", "Together these used 71 vCPU-minutes."]}}